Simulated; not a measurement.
{"formula": "CsFeCr2O8", "space_group": "P-3", "property": "electric field gradients and quadrupole couplings", "method": {"name": "r²SCAN+U (U = 2.5 eV on Fe and 1 eV on Cr)", "program": "dft", "known_error": "In our tests on 74 crystals, none a known magnet or with a U, 83 quadrupole couplings lay typically 10% from the measured ones, but small ones can be far off, and in four salts with nearly degenerate d orbitals Fe's Mössbauer splittings were mostly 1.6 to 3 times too large."}, "notes": ["The gradients are for atoms at rest. Vzz is the tensor's principal value of largest size. A coupling is the size of eQVzz/h, for the isotope's tabulated quadrupole moment Q (Stone, IAEA, INDC(NDS)-0833, 2021). A site's number counts its element's sites in the structure's order.", "The gradients are those of the magnetic state, whose order, uneven filling of the orbitals or slight distortion can give a site a gradient or an asymmetry that the structure's symmetry forbids. Where it makes a site's atoms differ, the largest is given. An NQR line leaves out the hyperfine field of that order, which would split it.", "The remaining notes are on the crystal's structure and ground state.", "In our tests on oxides, the gap in r²SCAN with a U missed measured ones by 0.5 eV on average, and was about as often too wide as too narrow.", "r²SCAN+U can choose the wrong magnetic order, or give one to a crystal that really has none."], "values": {"sites": {"Cs": {"Vzz_1e21_V_per_m2": 1.31, "asymmetry": 0.0, "isotope": "133Cs", "quadrupole_coupling_size_MHz": 0.109, "highest_NQR_line_MHz": 0.023}, "Fe": {"Vzz_1e21_V_per_m2": -0.33, "asymmetry": 0.03}, "Cr": {"Vzz_1e21_V_per_m2": 0.044, "asymmetry": 0.27, "isotope": "53Cr", "quadrupole_coupling_size_MHz": 0.161, "highest_NQR_line_MHz": 0.082}, "O1": {"Vzz_1e21_V_per_m2": 2.85, "asymmetry": 0.0, "Vzz_axis": "along c (towards a neighbouring Cr)", "isotope": "17O", "quadrupole_coupling_size_MHz": 1.77, "highest_NQR_line_MHz": 0.53}, "O2": {"Vzz_1e21_V_per_m2": 5.12, "asymmetry": 0.44, "isotope": "17O", "quadrupole_coupling_size_MHz": 3.17, "highest_NQR_line_MHz": 0.918}}}, "structure": {"cell": {"a": 5.31, "c": 8.208}, "sites": [["Cs", "1a", 0, 0, 0], ["Fe", "1b", 0, 0, 0.5], ["Cr", "2d", "1/3", "2/3", 0.2945], ["O", "2d", "1/3", "2/3", 0.0994], ["O", "6g", 0.0898, 0.3375, 0.3572]], "relaxed_in": "r²SCAN+U (U = 2.5 eV on Fe and 1 eV on Cr)", "starting_structure": "a calculated one from the Alexandria database"}, "ground_state": {"method": "r²SCAN+U", "program": "dft", "energy_above_hull_meV_per_atom": 0, "magnetic_order": "antiferromagnetic"}, "notes_on_the_results": {"notes": ["By Löwdin's projections, O1's p orbital along the axis of Vzz holds 1.47 electrons, and the two across it 1.56 each on average; O2's p orbital along the axis of Vzz holds 1.53 electrons, and the two across it 1.65 each on average. These counts move charge from anions to cations, so they compare only between sites with like neighbours, and to about 0.03 electron. In our tests an imbalance of under 0.2 electron followed the gradient poorly."]}, "run_times": {"this_property": ["r²SCAN+U single point with electric field gradients (24 atoms, 96 k-points, spin-polarised): 62 s on 16 vCPUs (Intel Xeon).", "r²SCAN+U single point (24 atoms, 96 k-points, spin-polarised): 2.3 min on 16 vCPUs (Intel Xeon).", "Together these used 53 vCPU-minutes."]}}